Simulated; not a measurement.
{"formula": "Ba3TiNb4O15", "space_group": "Pc", "property": "relaxed structure and formation energy", "method": {"name": "r²SCAN", "program": "dft", "known_error": "On oxides and halides in our tests, it missed measured formation enthalpies by 0.07 eV per atom and volumes by 1% on average. Its competing phases and elements may have used any of our builds. Put on one zero, their energies agreed within 0.13 meV per atom in nine of ten, but about one magnetic run in fifty ended in another state."}, "notes": ["A learned potential took the relaxation's first steps, and DFT finished it. No distortion of lower symmetry was looked for, except any that an order of spins or orbitals brings, so the crystal may be unstable against one.", "The hull is built from a list of measured and predicted phases of these elements, in the same method. Most of those were relaxed by a learned potential and then loosely by DFT, which in a few left the potential's cell as it was.", "In our tests the cohesive energies of 22 transition metals missed by 0.4 eV per atom on average, and a compound carries its elements' errors in proportion.", "A label such as Ba1 counts that element's sites, in the structure's order.", "The formation energy is relative to bcc Ba, ω-Ti (lower in r²SCAN than its usual form), bcc Nb and O₂ molecules.", "The relaxed crystal is itself among the listed phases, one from the Materials Project.", "The gap in r²SCAN is typically 20 to 30% too narrow, by our tests."], "structure": {"cell": {"a": 4.03, "b": 12.575, "c": 12.589, "beta": 90}, "sites": [["Ba", "2a", 0, 0.0576, 0], ["Ba", "2a", 0.0042, 0.3999, 0.348], ["Ba", "2a", 0.987, 0.2473, 0.6518], ["Ti", "2a", 0.4637, 0.1746, 0.4456], ["Nb", "2a", 0.4665, 0.3258, 0.8743], ["Nb", "2a", 0.4734, 0.0363, 0.7373], ["Nb", "2a", 0.473, 0.4624, 0.5853], ["Nb", "2a", 0.555, 0.2472, 0.1595], ["O", "2a", 0.0068, 0.0404, 0.7277], ["O", "2a", 0.0073, 0.3275, 0.8594], ["O", "2a", 0.0083, 0.4579, 0.5735], ["O", "2a", 0.011, 0.2468, 0.1525], ["O", "2a", 0.0232, 0.1765, 0.4457], ["O", "2a", 0.5048, 0.2403, 0.9961], ["O", "2a", 0.5039, 0.3885, 0.719], ["O", "2a", 0.5058, 0.0312, 0.3723], ["O", "2a", 0.5055, 0.1814, 0.7899], ["O", "2a", 0.5074, 0.0919, 0.1472], ["O", "2a", 0.5077, 0.4039, 0.16], ["O", "2a", 0.508, 0.4656, 0.9357], ["O", "2a", 0.5081, 0.1081, 0.5815], ["O", "2a", 0.5091, 0.3227, 0.5081], ["O", "2a", 0.5125, 0.2521, 0.309]], "relaxed_in": "r²SCAN", "before_relaxation": {"source": "a calculated one from the Alexandria database", "space_group": "Pc", "cell": {"a": 4.096, "b": 12.744, "c": 12.805, "beta": 90.08}, "sites": [["Ba", "2a", 0, 0.0533, 0], ["Ba", "2a", 0.0029, 0.3964, 0.348], ["Ba", "2a", 0.9862, 0.2474, 0.6482], ["Ti", "2a", 0.4628, 0.1763, 0.4431], ["Nb", "2a", 0.4654, 0.3261, 0.8703], ["Nb", "2a", 0.4725, 0.0362, 0.7349], ["Nb", "2a", 0.4718, 0.4625, 0.5815], ["Nb", "2a", 0.5576, 0.2462, 0.1553], ["O", "2a", 0.0079, 0.0404, 0.7215], ["O", "2a", 0.0082, 0.3273, 0.8537], ["O", "2a", 0.0094, 0.4564, 0.5676], ["O", "2a", 0.0113, 0.2457, 0.1479], ["O", "2a", 0.026, 0.1773, 0.4415], ["O", "2a", 0.5034, 0.2407, 0.991], ["O", "2a", 0.5041, 0.388, 0.7129], ["O", "2a", 0.5052, 0.0313, 0.3679], ["O", "2a", 0.5068, 0.1816, 0.7837], ["O", "2a", 0.5081, 0.0909, 0.1419], ["O", "2a", 0.5077, 0.4033, 0.1529], ["O", "2a", 0.5083, 0.466, 0.93], ["O", "2a", 0.5099, 0.1089, 0.575], ["O", "2a", 0.5117, 0.3219, 0.5016], ["O", "2a", 0.5135, 0.2513, 0.304]]}}, "values": {"formation_energy_eV_per_atom": -3.17, "energy_above_hull_meV_per_atom": 15, "cohesive_energy_eV_per_atom": 6.61, "band_gap_eV": 2.75, "gap_is_direct": false, "least_direct_gap_eV": 3.15, "density_g_per_cm3": 5.58, "volume_Å3_per_atom": 13.87, "magnetic_order": "none", "dimensions_of_bonding": 3, "is_polar": true, "nearest_neighbours_Å": {"Ti–O": 1.78, "Nb–O": 1.84, "Ba–O": 2.73}, "neighbours": {"Ba1 and Ba2": "12 O at 2.75 to 3.43 Å [2 more O at 3.66 to 3.71 Å]", "Ba3": "12 O at 2.73 to 2.93 Å [BaO₁₂ cuboctahedron]", "Ti": "6 O at 1.78 to 2.26 Å [TiO₆ octahedron, uneven bonds, angles 83 to 96°]", "Nb1, Nb2, Nb3 and Nb4": "6 O at 1.84 to 2.19 Å [NbO₆ octahedron, uneven bonds, angles 79 to 101°]", "O1": "2 Nb at 1.89 and 2.15 Å (172° apart) and 3 Ba (1 at 2.77, 1 at 3.12 and 1 at 3.43 Å)", "O2": "2 Nb at 1.86 and 2.19 Å (169° apart) and 2 Ba at 2.80 and 3.43 Å", "O3 and O4": "2 Nb (1 at 1.84 to 1.88 and 1 at 2.16 to 2.19 Å) (171 to 175° apart) and 2 Ba at 2.83 to 3.12 Å", "O5": "2 Ti at 1.78 and 2.26 Å (179° apart) and 3 Ba (1 at 2.75, 1 at 3.02 and 1 at 3.07 Å)", "O6 and O9": "2 Nb at 1.88 to 2.11 Å (143 to 167° apart) and 2 Ba at 2.73 to 3.07 Å", "O7 and O11": "2 Nb at 1.93 to 2.11 Å (151 to 170° apart) and 2 Ba at 2.77 to 3.12 Å", "O8 and O15": "1 Nb at 1.89 to 1.90 Å, 1 Ti at 1.99 to 2.03 Å (Nb–O–Ti 143 to 149°) and 2 Ba at 2.76 to 2.83 Å", "O10 and O12": "2 Nb at 1.93 to 2.09 Å (139 to 140° apart) and 2 Ba at 2.75 to 2.86 Å", "O13 and O14": "1 Ti at 1.91 to 2.03 Å, 1 Nb at 2.01 to 2.16 Å (Ti–O–Nb 169 to 171°) and 4 Ba at 2.75 to 3.10 Å"}, "shortest_distances_of_other_pairs_Å": {"Ba–Ti": 3.36, "Ba–Nb": 3.44, "Nb–Nb": 3.71, "Ti–Nb": 3.73}, "lowest_mixture_of_other_formulas": [{"formula": "BaNb2O6", "space_group": "P2_1/c", "share_of_atoms": 0.602, "formation_energy_eV_per_atom": -3.121, "structure_is_from": "the Materials Project"}, {"formula": "Ba5Nb4O15", "space_group": "P-3m1", "share_of_atoms": 0.241, "formation_energy_eV_per_atom": -3.21, "structure_is_from": "the Materials Project"}, {"formula": "Ba4Ti13O30", "space_group": "Cmce", "share_of_atoms": 0.157, "formation_energy_eV_per_atom": -3.389, "structure_is_from": "the Materials Project"}], "energy_above_that_mixture_meV_per_atom": 15}, "notes_on_the_results": {"notes": ["Through its 12 O, Ba1 shares faces with 3 Ba, 2 Ti and 4 Nb, edges with 2 Nb, and corners with 7 Ba and 2 Nb. Through its 12 O, Ba2 shares faces with 3 Ba, 2 Ti and 4 Nb, edges with 2 Nb, and corners with 5 Ba and 2 Nb. Through its 12 O, Ba3 shares faces with 4 Ba, 2 Ti and 6 Nb, and corners with 6 Ba. Through its 6 O, Ti shares faces with 6 Ba, and corners with 2 Ti (Ti–O–Ti 179°) and 4 Nb. Through its 6 O, each Nb shares faces with 2 to 4 Ba, edges with 0 to 2 Ba, and corners with 0 to 2 Ba, 0 to 2 Ti and 4 to 6 Nb (Nb–O–Nb 139 to 175°).", "Another structure of this formula, one from the Materials Project in space group P4bm, lies 3 meV per atom below the crystal, which counts as a tie, and has nearly the same volume.", "No moments survive from a start with parallel spins.", "The band gap is indirect, from the zone-boundary point k = (0.5, 0.5, 0) to the zone-boundary point k = (0, 0.5, 0). The least direct gap lies at a point near k = (0.5, 0.33, 0). Here k is in the reciprocal axes of the conventional cell."]}, "run_times": {"relaxation_and_ground_state": ["The learned potential PET-MAD, first guess at the structure, which DFT may not use (46 atoms): 19 s on 4 vCPUs (AMD EPYC).", "r²SCAN single point, 2 runs (46 atoms): 58 s (20 k-points, spin-polarised) and 58 s (81 k-points) on 16 vCPUs (Intel Xeon).", "r²SCAN relaxation (46 atoms, 20 k-points, 9 steps): 44 s on 16 vCPUs (Intel Xeon).", "r²SCAN single point with band energies, 3 runs (46 atoms, 20 k-points): from 47 s (bands at 30 k-points) to 86 s (bands at 70 k-points) on 16 vCPUs (Intel Xeon), summing to 3.1 min.", "Together these used 93 vCPU-minutes."]}}